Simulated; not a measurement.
{"formula": "MoFe2P12", "space_group": "Pbcn", "property": "self-trapping of a carrier as a small polaron", "of": {"carrier": "hole"}, "method": {"name": "r²SCAN supercell at one k-point, searched from several distortions in PBEsol, with the carrier's self-interaction avoided by taking its energy from an orbital of the distorted, neutral cell and its forces from a run with a twentieth of it", "program": "VASP 6.6.1, with our DFT code for the permittivities", "known_error": "In 34 cases in oxides and halides, of which only three were free holes, it agreed with measurement on whether a carrier traps itself."}, "notes": ["Only a few of the crystal's bonds and sites were distorted, so a trap elsewhere isn't ruled out.", "The remaining notes are on the crystal's structure and ground state.", "r²SCAN puts the magnetic metals Cr, Fe and Co too low in energy beside many of their compounds, so one that has been made can seem unstable, most of all where that element is among its competing phases."], "caution": "The crystal's structure or ground state is in some doubt; see the notes after the results.", "values": {"trapping_energy_eV": 0.0}, "structure": {"cell": {"a": 13.734, "b": 5.676, "c": 11.102}, "sites": [["Mo", "4c", 0, 0.1001, 0.25], ["Fe", "8d", 0.1505, 0.3961, 0.5417], ["P", "8d", 0.0081, 0.2461, 0.6012], ["P", "8d", 0.0872, 0.4381, 0.3559], ["P", "8d", 0.0917, 0.235, 0.0609], ["P", "8d", 0.1686, 0.016, 0.8044], ["P", "8d", 0.1893, 0.3807, 0.7295], ["P", "8d", 0.2025, 0.0315, 0.5002]], "relaxed_in": "r²SCAN", "starting_structure": "a measured one from the Crystallography Open Database"}, "ground_state": {"method": "r²SCAN", "program": "our DFT code", "energy_above_hull_meV_per_atom": 3, "magnetic_order": "none"}, "notes_on_the_results": {"notes": ["The supercell has 120 atoms, and its images lie 11.4 Å apart. In that cell, at one mean-value k-point, away from Γ, VASP relaxed five starting distortions with PBEsol, in which none bound the hole, and then the likeliest of them with r²SCAN. In r²SCAN, at that k-point, the undistorted cell's highest filled orbital is 64% on Mo, 26% on Fe and 11% on P, counting only what lies within spheres about the atoms.", "No self-trapped hole was found. From the likeliest starting structure it spread too far to count as localised in both functionals, even when the forces that it exerts on the atoms were artificially increased. So the trapping energy is given as 0. A large polaron, wider than the cell, isn't ruled out.", "A starting distortion around a single atom was calculated for Mo, Fe and P. The ions of Fe are kept low-spin, and the method hasn't been tested on them.", "The remaining notes are on the crystal's structure and ground state.", "In r²SCAN, a gap as narrow as this crystal's is often half the real one, or less."]}, "run_times": {"this_property": ["Our DFT code, r²SCAN single point (60 atoms, 12 k-points): 29 s on 4 vCPUs (AMD EPYC).", "Our DFT code, r²SCAN DFPT permittivity and Born charges with their ground state (60 atoms, 12 k-points): 30 min on 16 vCPUs (AMD EPYC).", "Our DFT code, r²SCAN DFPT Γ-point phonons with their ground state (60 atoms, 12 k-points): 11 h on 16 vCPUs (AMD EPYC)."]}}